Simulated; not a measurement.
{"material": "amorphous SiO₂/largely crystalline HfO₂ with an oxide layer of 50% Gd and 50% Ta", "family": "dipole layers between amorphous silica and largely crystalline hafnia", "design": {"dopant": "Gd", "codopant": "Ta", "share": 50}, "added_cations_1e14_per_cm2": {"Gd": 3.63, "Ta": 3.63}, "method": "Learned potentials made this structure. NEP89 quenched the two films, and PET-MAD relaxed them, and then, with every mass set to 25 u, melted the middle of the stack at 5000 K, held it at 3200 K for 4.5 ps, cooled it to 1400 K in 9 ps and then to 100 K, and relaxed it. r²SCAN in VASP at 420 eV (PAW, Γ point, dipole correction) then relaxed it for up to 12 steps, towards 0.12 eV/Å. Atoms tagged 0 stayed where the potentials put them, and those tagged 2 moved as one body. A threshold shift is the vacuum step of a blank, which is the same stack with a layer of HfO₂, less this stack's. The learned potential is poor for open 4f shells, so it melted Y in place of Gd, and only the DFT relaxation tells the two apart. There Gd is trivalent, with its 4f electrons held in the core, so their levels are left out of the gap. Our DFT code has no PAW file of Eu, Gd or Yb with 4f in the core, so VASP calculated these cells. The undoped ones are our DFT code's.", "check_against_measurements": "This method missed its check: for six elements, differences between mean shifts were 0.32 V off, where 0.25 was allowed and predicting no change gives 0.44. That supports a large change's direction, and not its size. The other quantities are unchecked. Measured with Gd alone, in other stacks: about −0.35 V from a cap of unknown dose, though +0.11 V without the gate's silicon overlayer (Caraveo-Frescas et al., Applied Physics Letters, 2012).", "limits": "There is no silicon channel, gate metal or fixed charge, and the layer was put at the interface by hand. The potentials have no explicit long-range electrostatics. PET-MAD's energies favour large dipoles more than r²SCAN's do, so it probably exaggerates differences between layers. The slab's free faces can set its gap. The melt's height is fixed by an assumed volume for each oxide, which the added thickness mostly repeats.", "note": "This is one small glass. Its step scatters from glass to glass by 0.6 to 1.2 V, depending on the layer, so only the mean of many is a prediction. A state's shares are of its weight inside VASP's PAW spheres, and another division would give other shares.", "zero_of_the_shifts": "The blank only adds HfO₂ to HfO₂, which should shift nothing, yet its vacuum step lies 0.26 ± 0.05 V from that of the stack with no layer, for an unknown cause. So the zero of these shifts is unsure by about that much, and those from the blank were mostly more negative than the measured ones. This layer's mean shift is negative from the blank and positive from the stack with no layer, so the calculation doesn't show which way it moves a threshold.", "threshold_shift_of_all_cells_V": {"mean": -0.164, "standard_error": 0.07, "cells": 128, "mean_from_the_stack_with_no_layer": 0.1}, "r2SCAN": {"vacuum_step_hafnia_less_silica_eV": -0.302, "slab_gap_eV": 3.811, "highest_filled_state_shares": {"O": 0.95, "Si": 0.0, "Hf": 0.05, "Gd": 0.0, "Ta": 0.0}, "lowest_empty_state_shares": {"O": 0.17, "Si": 0.01, "Hf": 0.06, "Gd": 0.1, "Ta": 0.66}, "threshold_shift_V": -1.539, "largest_force_left_eV_per_angstrom": 0.264, "dopants": {"Gd": {"effective_coordination_number": 4.94, "oxygen_bond_angstrom": 2.246, "share_of_its_oxygens_on_Si": 0.25, "share_of_its_oxygens_on_Hf": 0.55}, "Ta": {"effective_coordination_number": 4.93, "oxygen_bond_angstrom": 1.934, "share_of_its_oxygens_on_Si": 0.26, "share_of_its_oxygens_on_Hf": 0.47}}, "Si_O_Si_bridges": 43, "oxygens_on_one_Si": 10, "O_O_bonds": 0}, "structure_from_the_learned_potentials": {"cell_angstrom": [10.5, 10.5, 30.0], "elements": "O Si O Si O O Si Si O Si O Si O O O O Si O O O O Si Si O O O Si O O O O O Si O O O O Si O O O O Si O O Si Si Si O O O Si O O Si O O O O O O Si Si O O O O O Si Si Si Si O Hf O O Hf O O O Hf Hf O O O Hf O Hf O Hf O O Hf O O O O Hf O O O O O Hf Hf O O Hf Hf O O Hf Hf O Hf O O Hf O O O O O O O O Hf O Hf O Hf O O O O O O Hf O O O Hf Hf Hf Gd O Gd O Ta O O O O O Ta Gd O O O O O Ta O Gd Ta O O O", "tags": "001110000111110001010111100110010101011101101011111100110110000000000011112222222112121111212222121111112121222222222121111222211122121211112111111111111111111111111111", "positions_angstrom": [[10.264, 2.8, 5.613], [2.263, 7.018, 7.158], [3.418, 5.866, 13.829], [6.933, 0.307, 12.53], [4.232, 8.84, 10.095], [3.798, 2.827, 8.403], [10.419, 5.594, 7.653], [8.931, 3.667, 6.122], [3.517, 6.931, 6.155], [4.196, 6.515, 12.507], [6.326, 10.14, 11.158], [3.871, 2.515, 10.024], [9.418, 5.463, 13.867], [4.294, 0.973, 10.203], [2.628, 7.058, 8.738], [5.298, 7.05, 7.979], [6.586, 6.3, 8.571], [7.547, 9.712, 13.572], [7.691, 7.498, 8.636], [6.268, 5.705, 9.998], [1.378, 5.684, 6.975], [8.726, 9.768, 14.71], [5.456, 2.353, 14.414], [0.012, 2.713, 12.03], [2.495, 9.686, 14.934], [4.754, 1.205, 6.461], [3.985, 2.627, 6.798], [5.798, 1.214, 13.253], [9.038, 8.198, 15.146], [5.816, 10.239, 8.432], [1.142, 0.468, 6.244], [4.316, 8.015, 13.102], [9.658, 3.0, 8.684], [1.839, 4.045, 13.115], [2.437, 2.69, 6.25], [4.954, 3.518, 10.681], [10.167, 6.987, 8.43], [6.045, 4.619, 11.167], [4.164, 3.27, 13.953], [8.287, 1.139, 12.104], [7.506, 3.908, 5.336], [9.506, 8.95, 9.982], [5.197, 10.15, 9.979], [3.308, 9.922, 7.554], [1.829, 1.433, 13.391], [5.055, 7.336, 6.391], [0.494, 9.565, 10.099], [9.062, 7.472, 9.515], [9.099, 2.374, 10.027], [10.146, 10.364, 14.163], [0.217, 0.391, 10.996], [9.612, 1.512, 11.315], [1.452, 8.335, 6.65], [1.031, 9.946, 8.65], [2.972, 7.814, 10.138], [3.318, 6.588, 11.152], [5.306, 8.948, 6.168], [1.636, 8.582, 10.72], [5.462, 5.56, 12.361], [5.923, 6.235, 5.526], [10.247, 4.506, 8.836], [1.723, 9.815, 7.228], [6.281, 4.722, 6.097], [6.855, 5.044, 7.586], [4.933, 3.802, 6.169], [8.547, 2.899, 7.505], [9.44, 5.187, 6.432], [0.447, 2.175, 8.098], [0.943, 2.064, 6.529], [4.836, 10.209, 7.126], [2.968, 4.319, 14.297], [1.668, 2.632, 12.341], [7.961, 2.693, 17.333], [4.022, 9.179, 19.422], [0.61, 6.376, 24.601], [0.605, 8.818, 24.662], [9.359, 2.43, 24.24], [2.356, 6.425, 22.642], [4.105, 6.375, 24.599], [2.357, 1.178, 22.658], [2.356, 7.671, 24.231], [6.21, 6.91, 17.222], [1.395, 7.224, 14.834], [9.356, 9.15, 22.849], [4.103, 7.759, 20.958], [5.859, 2.43, 24.24], [4.12, 2.562, 20.872], [5.92, 1.221, 20.499], [9.672, 8.091, 19.513], [2.443, 6.486, 20.46], [5.853, 6.429, 22.641], [4.109, 0.022, 21.022], [0.609, 5.012, 23.124], [2.357, 3.896, 22.843], [7.608, 8.818, 24.664], [0.607, 3.574, 24.658], [9.1, 0.183, 18.818], [9.356, 7.674, 24.232], [5.215, 2.144, 18.601], [4.804, 7.318, 15.931], [7.42, 7.671, 20.591], [2.343, 1.613, 16.245], [2.546, 5.153, 18.916], [9.562, 1.539, 20.506], [4.107, 10.264, 23.14], [10.325, 2.273, 18.538], [9.36, 6.426, 22.645], [4.106, 3.875, 19.377], [7.608, 10.266, 23.142], [5.858, 3.9, 22.845], [7.608, 1.132, 24.617], [2.357, 2.428, 24.24], [0.607, 10.264, 23.141], [9.361, 3.896, 22.841], [7.61, 5.012, 23.121], [0.61, 1.131, 24.617], [4.105, 8.816, 24.66], [7.608, 4.078, 18.844], [4.108, 1.13, 24.616], [10.198, 2.459, 15.816], [4.091, 5.208, 20.993], [0.62, 5.781, 20.985], [0.695, 2.623, 20.903], [5.858, 9.154, 22.853], [7.61, 3.575, 24.655], [5.858, 1.182, 22.658], [5.856, 7.672, 24.231], [5.781, 5.038, 18.968], [7.784, 9.174, 19.326], [10.193, 5.524, 16.473], [4.107, 5.012, 23.123], [2.356, 9.15, 22.849], [7.515, 5.184, 20.947], [9.358, 1.177, 22.659], [5.0, 1.67, 15.828], [7.605, 6.377, 24.595], [6.75, 3.264, 14.545], [2.32, 1.519, 20.589], [2.576, 0.227, 19.004], [4.184, 9.936, 17.355], [4.106, 3.573, 24.656], [9.243, 6.395, 20.491], [3.351, 7.882, 14.814], [5.75, 6.534, 20.564], [9.324, 4.752, 11.788], [7.702, 0.082, 21.043], [1.171, 3.885, 17.516], [2.733, 2.633, 18.549], [1.278, 0.546, 15.06], [2.413, 4.387, 15.77], [5.945, 10.098, 19.308], [2.223, 8.048, 19.211], [9.061, 6.514, 10.78], [8.252, 0.201, 15.943], [9.342, 1.344, 17.125], [8.386, 4.002, 15.551], [5.192, 7.512, 18.804], [7.425, 4.0, 11.64], [0.345, 10.461, 16.752], [7.643, 2.486, 20.139], [7.499, 8.292, 17.562], [3.907, 1.241, 17.34], [0.576, 0.054, 20.855], [0.676, 9.534, 18.817], [10.173, 6.684, 15.081], [2.478, 2.64, 10.919], [7.328, 5.28, 16.927], [9.279, 5.037, 19.018]]}, "structure_after_r2SCAN": {"cell_angstrom": [10.5, 10.5, 30.0], "elements": "O Si O Si O O Si Si O Si O Si O O O O Si O O O O Si Si O O O Si O O O O O Si O O O O Si O O O O Si O O Si Si Si O O O Si O O Si O O O O O O Si Si O O O O O Si Si Si Si O Hf O O Hf O O O Hf Hf O O O Hf O Hf O Hf O O Hf O O O O Hf O O O O O Hf Hf O O Hf Hf O O Hf Hf O Hf O O Hf O O O O O O O O Hf O Hf O Hf O O O O O O Hf O O O Hf Hf Hf Gd O Gd O Ta O O O O O Ta Gd O O O O O Ta O Gd Ta O O O", "tags": "001110000111110001010111100110010101011101101011111100110110000000000011112222222112121111212222121111112121222222222121111222211122121211112111111111111111111111111111", "positions_angstrom": [[10.264, 2.8, 5.613], [2.263, 7.018, 7.158], [3.457, 5.833, 13.831], [6.972, 0.239, 12.504], [4.225, 8.832, 10.082], [3.798, 2.827, 8.403], [10.419, 5.594, 7.653], [8.931, 3.667, 6.122], [3.517, 6.931, 6.155], [4.23, 6.485, 12.518], [6.338, 10.076, 11.141], [3.904, 2.508, 10.018], [9.624, 5.39, 13.826], [4.314, 0.962, 10.196], [2.628, 7.058, 8.738], [5.298, 7.05, 7.979], [6.586, 6.3, 8.571], [7.619, 9.636, 13.513], [7.691, 7.498, 8.636], [6.278, 5.687, 9.988], [1.378, 5.684, 6.975], [8.819, 9.657, 14.635], [5.552, 2.309, 14.379], [0.066, 2.668, 12.06], [2.627, 9.641, 14.832], [4.754, 1.205, 6.461], [3.985, 2.627, 6.798], [5.845, 1.149, 13.228], [9.113, 8.084, 15.046], [5.816, 10.239, 8.432], [1.142, 0.468, 6.244], [4.406, 7.971, 13.121], [9.658, 3.0, 8.684], [1.93, 3.999, 13.109], [2.437, 2.69, 6.25], [5.015, 3.482, 10.666], [10.167, 6.987, 8.43], [6.092, 4.595, 11.16], [4.274, 3.262, 13.95], [8.311, 1.069, 12.038], [7.506, 3.908, 5.336], [9.512, 8.969, 9.969], [5.202, 10.133, 9.979], [3.308, 9.922, 7.554], [1.942, 1.374, 13.324], [5.055, 7.336, 6.391], [0.508, 9.557, 10.101], [9.061, 7.495, 9.508], [9.15, 2.392, 10.048], [10.232, 10.257, 14.068], [0.265, 0.391, 10.982], [9.656, 1.496, 11.324], [1.452, 8.335, 6.65], [1.031, 9.946, 8.65], [2.976, 7.798, 10.15], [3.329, 6.58, 11.171], [5.306, 8.948, 6.168], [1.629, 8.554, 10.721], [5.481, 5.52, 12.34], [5.923, 6.235, 5.526], [10.247, 4.506, 8.836], [1.723, 9.815, 7.228], [6.281, 4.722, 6.097], [6.855, 5.044, 7.586], [4.933, 3.802, 6.169], [8.547, 2.899, 7.505], [9.44, 5.187, 6.432], [0.447, 2.175, 8.098], [0.943, 2.064, 6.529], [4.836, 10.209, 7.126], [3.048, 4.275, 14.305], [1.73, 2.6, 12.325], [8.18, 2.602, 17.289], [4.205, 9.098, 19.353], [0.788, 6.312, 24.497], [0.783, 8.753, 24.559], [9.537, 2.366, 24.136], [2.533, 6.361, 22.539], [4.283, 6.31, 24.496], [2.534, 1.113, 22.555], [2.534, 7.607, 24.128], [6.322, 6.703, 17.201], [1.558, 7.207, 14.934], [9.534, 9.086, 22.746], [4.287, 7.704, 20.901], [6.036, 2.365, 24.136], [4.273, 2.508, 20.805], [6.101, 1.126, 20.408], [9.83, 7.961, 19.395], [2.639, 6.425, 20.394], [6.031, 6.365, 22.538], [4.301, -0.042, 20.93], [0.787, 4.948, 23.021], [2.534, 3.831, 22.739], [7.785, 8.754, 24.561], [0.785, 3.51, 24.555], [9.219, 0.052, 18.735], [9.534, 7.609, 24.129], [5.374, 2.067, 18.548], [4.931, 7.127, 15.911], [7.605, 7.582, 20.528], [2.464, 1.478, 16.204], [2.744, 5.093, 18.866], [9.722, 1.438, 20.419], [4.285, 10.2, 23.037], [10.541, 2.06, 18.458], [9.537, 6.361, 22.542], [4.29, 3.792, 19.305], [7.786, 10.201, 23.039], [6.036, 3.836, 22.742], [7.786, 1.068, 24.514], [2.535, 2.363, 24.137], [0.785, 10.2, 23.038], [9.538, 3.831, 22.737], [7.788, 4.948, 23.018], [0.788, 1.066, 24.513], [4.283, 8.752, 24.557], [7.788, 4.001, 18.77], [4.286, 1.066, 24.512], [10.332, 2.246, 15.67], [4.29, 5.147, 20.898], [0.805, 5.715, 20.883], [0.848, 2.549, 20.798], [6.036, 9.09, 22.749], [7.788, 3.51, 24.552], [6.035, 1.117, 22.555], [6.034, 7.608, 24.128], [5.948, 4.992, 18.848], [7.924, 9.04, 19.22], [10.294, 5.466, 16.458], [4.284, 4.947, 23.02], [2.534, 9.086, 22.746], [7.688, 5.102, 20.814], [9.536, 1.112, 22.556], [5.117, 1.641, 15.799], [7.783, 6.313, 24.492], [6.884, 3.176, 14.461], [2.483, 1.465, 20.506], [2.779, 0.167, 18.932], [4.307, 9.818, 17.252], [4.284, 3.509, 24.553], [9.428, 6.295, 20.398], [3.491, 7.844, 14.858], [5.922, 6.473, 20.49], [9.438, 4.761, 11.734], [7.864, -0.007, 20.948], [1.25, 3.872, 17.607], [2.895, 2.571, 18.504], [1.367, 0.472, 14.983], [2.485, 4.313, 15.777], [6.115, 10.014, 19.207], [2.416, 7.972, 19.151], [9.037, 6.54, 10.767], [8.351, 0.06, 15.895], [9.483, 1.19, 17.049], [8.572, 3.87, 15.452], [5.347, 7.437, 18.756], [7.497, 4.021, 11.625], [0.471, 10.308, 16.649], [7.822, 2.391, 20.037], [7.626, 8.076, 17.515], [4.021, 1.142, 17.3], [0.747, -0.015, 20.77], [0.844, 9.443, 18.734], [10.328, 6.629, 15.068], [2.506, 2.654, 10.886], [7.512, 5.124, 16.878], [9.513, 4.869, 18.957]]}, "run_times": ["melt and quench of 2 cells with the learned potential PET-MAD, 64 runs (168 atoms): 2,312 to 5,656 s each on 4 vCPUs (AMD EPYC, Intel Xeon).", "r²SCAN relaxation in VASP, 128 runs (168 atoms): 1,260 to 5,704 s each on 16 vCPUs (AMD EPYC, Intel Xeon).", "HSE06 single point in VASP, 4 runs (168 atoms): 2,047 to 4,325 s each on 16 vCPUs (AMD EPYC)."]}